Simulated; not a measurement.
{"formula": "V3Pd7", "space_group": "C2/m", "property": "electric field gradients and quadrupole couplings", "method": {"name": "r²SCAN", "program": "our DFT code", "known_error": "In our tests on 74 crystals, none a known magnet or with a U, 83 quadrupole couplings lay typically 10% from the measured ones, but small ones can be far off, and in four salts with nearly degenerate d orbitals Fe's Mössbauer splittings were mostly 1.6 to 3 times too large."}, "notes": ["The gradients are for atoms at rest. Vzz is the tensor's principal value of largest size. A coupling is the size of eQVzz/h, for the isotope's tabulated quadrupole moment Q (Stone, IAEA, INDC(NDS)-0833, 2021). A site's number counts its element's sites in the structure's order.", "At Pd1, Pd2, Pd3 and Pd4, a coarser mesh of k-points may change the gradient by up to a quarter, or by 0.04 × 10²¹ V/m² where it is small.", "The gradients are those of the magnetic state, whose order, uneven filling of the orbitals or slight distortion can give a site a gradient or an asymmetry that the structure's symmetry forbids. Where it makes a site's atoms differ, the largest is given. An NQR line leaves out the hyperfine field of that order, which would split it.", "The remaining notes are on the crystal's structure and ground state.", "r²SCAN can give a metal moments that are too large, or that the real one lacks, and can choose the wrong order."], "caution": "Some of these results are doubtful; see the notes after them.", "structure": {"cell": {"a": 14.006, "b": 3.888, "c": 5.48, "beta": 101.7}, "sites": [["V", "2a", 0, 0, 0], ["V", "4i", 0.1989, 0, 0.6074], ["Pd", "2c", 0, 0, 0.5], ["Pd", "4i", 0.2011, 0, 0.1103], ["Pd", "4i", 0.3957, 0, 0.6892], ["Pd", "4i", 0.4027, 0, 0.1948]], "relaxed_in": "r²SCAN", "starting_structure": "a calculated one from the Alexandria database"}, "values": {"sites": {"V1": {"Vzz_1e21_V_per_m2": -1.08, "asymmetry": 0.8, "Vzz_axis": "at 27° to its shortest bond (to Pd)", "isotope": "51V", "quadrupole_coupling_size_MHz": 1.36, "highest_NQR_line_MHz": 0.27}, "V2": {"Vzz_1e21_V_per_m2": 2.27, "asymmetry": 0.19, "Vzz_axis": "along its bonds to Pd and V", "isotope": "51V", "quadrupole_coupling_size_MHz": 2.85, "highest_NQR_line_MHz": 0.609}, "Pd1": {"Vzz_1e21_V_per_m2": -6.0, "asymmetry": 0.31, "isotope": "105Pd", "quadrupole_coupling_size_MHz": 95.7, "highest_NQR_line_MHz": 28.2}, "Pd2": {"Vzz_1e21_V_per_m2": 4.9, "asymmetry": 0.19, "isotope": "105Pd", "quadrupole_coupling_size_MHz": 78.2, "highest_NQR_line_MHz": 23.3}, "Pd3": {"Vzz_1e21_V_per_m2": -5.57, "asymmetry": 0.78, "isotope": "105Pd", "quadrupole_coupling_size_MHz": 88.9, "highest_NQR_line_MHz": 24.4}, "Pd4": {"Vzz_1e21_V_per_m2": -6.12, "asymmetry": 0.12, "isotope": "105Pd", "quadrupole_coupling_size_MHz": 97.7, "highest_NQR_line_MHz": 29.2}}}, "ground_state": {"method": "r²SCAN", "program": "our DFT code", "energy_above_hull_meV_per_atom": 23, "magnetic_order": "antiferromagnetic"}, "notes_on_the_results": {"notes": ["By Löwdin's projections, V1's d orbitals hold 3.71 electrons, and dxy + dx²−y² − (dxz + dyz)/2 − dz² is −0.05, with z along the axis of Vzz; V2's d orbitals hold 3.73 electrons, and dxy + dx²−y² − (dxz + dyz)/2 − dz² is +0.13, with z along the axis of Vzz. These counts move charge from anions to cations, so they compare only between sites with like neighbours, and to about 0.03 electron. A positive imbalance makes Vzz more positive, but uneven p orbitals, which aren't counted, often outweigh it.", "The gradient at Pd1, Pd2, Pd3 and Pd4 is what is left of large parts that cancel. In our repeats of gradients over 0.3 × 10²¹ V/m² that passed our other checks, our DFT code's and VASP's sizes differed by over a quarter at 3 of 36 sites of Pd and 12 of 55 of Pt.", "Where the asymmetry is near 1, Vzz's sign and axis say little."]}, "run_times": {"this_property": ["Our DFT code, r²SCAN single point with electric field gradients, 2 runs (20 atoms, spin-polarised): 2.4 min (315 k-points) and 7.7 min (672 k-points) on 16 vCPUs (AMD EPYC).", "Our DFT code, r²SCAN single point (20 atoms, 315 k-points, spin-polarised): 3.2 min on 16 vCPUs (Intel Xeon).", "Together these used 3.6 vCPU-hours."]}}